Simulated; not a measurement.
{"formula": "BaZrPd2Sb2", "space_group": "P-3m1", "property": "phonon-limited electrical resistivity", "method": {"name": "An attempt at harmonic phonons and their coupling to the electrons by linear response in PBEsol, with spin–orbit coupling", "program": "dft", "known_error": "In our tests on 16 heavy metals it gave 0.6 to 1.3 times the measured resistivities, and typically 0.85 times."}, "notes": ["The second relaxation and the linear response have no dispersion forces.", "The second relaxation has no spin–orbit coupling.", "It's in PBEsol since we don't run r²SCAN's linear response with spin–orbit coupling."], "structure": {"cell": {"a": 4.567, "c": 8.155}, "sites": [["Ba", "1a", 0, 0, 0], ["Zr", "1b", 0, 0, 0.5], ["Pd", "2d", "1/3", "2/3", 0.3605], ["Sb", "2d", "1/3", "2/3", 0.7209]], "relaxed_in": "r²SCAN+rVV10", "starting_structure": "a calculated one from the Alexandria database"}, "values": {"resistivity_300K_microohm_cm": null}, "ground_state": {"method": "r²SCAN+rVV10", "program": "dft", "energy_above_hull_meV_per_atom": 0, "magnetic_order": "none"}, "notes_on_the_results": {"notes": ["No value is given. In PBEsol it has an imaginary harmonic phonon, of 2.8i meV at q = (0.5, 0, 0) in the reciprocal axes of the cell that is given. The crystal may distort, or be held by its atoms' own motion, or the functional may be wrong. A mode this small can also come from too few k-points. In that phonon, Pd has 72% of the atoms' mean square displacement, Zr 15% and Sb 11%. That displacement is 80% along c and 20% in the plane of a and b. Of the mean square motion between Pd and its nearest neighbours (Zr and Sb), 7% is along the bonds and the rest across them. There were 3 runs, in which the phonons' mesh, the k-points and the Fermi surface's mesh stood for supercells of the following widths. At 11, 34 and 90 Å, some phonons came out imaginary between the calculated wavevectors. At 14, 27 and 109 Å, the same happened. At 18, 35 and 106 Å, a calculated phonon was imaginary, at 2.8i meV. For the linear response, the crystal was first relaxed again in PBEsol, where its volume is 2.2% smaller."]}, "run_times": {"this_property": ["PBEsol single point, 2 runs (6 atoms): 5 s (75 k-points) and 9 s (726 k-points) on 4 vCPUs (Intel Xeon).", "PBEsol relaxation (6 atoms, 320 k-points, 5 steps): 16 s on 4 vCPUs (Intel Xeon).", "PBEsol+SOC DFPT electron–phonon coupling with its ground state, Boltzmann resistivity and Eliashberg equations, completed despite an imaginary phonon, 2 runs (6 atoms): 15 min (144 k-points, 18-point q-mesh, 9,216-point fine k- and q-mesh) and 55 min (243 k-points, 9-point q-mesh, 4,608-point fine k- and q-mesh) on 60 vCPUs (Intel Xeon).", "PBEsol+SOC DFPT electron–phonon coupling with its ground state, Boltzmann resistivity and Eliashberg equations, stopped early after an imaginary phonon (6 atoms, 288 k-points, 36-point q-mesh): 6.8 min on 60 vCPUs (Intel Xeon).", "Together these used 77 vCPU-hours."]}}